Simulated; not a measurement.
{"material": "amorphous Al₀.₇Si₀.₃O₁.₆₅ on monolayer WS₂", "family": "amorphous insulators on monolayer channels", "design": {"channel": "WS2", "host": "Al", "guest": "Si", "share": 0.3, "nitrogen": 0}, "what": "one cell of amorphous Al₀.₇Si₀.₃O₁.₆₅", "formula": "Al32O76Si14", "method": "Quenched from the melt with the learned potential PET-MAD, which also gave the vibrations, and relaxed with its cell in r²SCAN (our DFT code). The gap with vibrations is from one snapshot, so its difference from the gap at rest is noisy. A gap is at Γ. It passes over one filled level for every 20 anions, and up to as many empty ones that are spread over fewer than ten atoms. Our DFT code is version 0.2.0, and VASP is version 6.6.1, in our patched build r10. PET-MAD gives forces in two ways, as the gradient of its energy and by a quicker direct prediction, which needn't agree with it. This cell was quenched with the gradient, and the glasses in the method's own check against measurements with the direct forces. The optical permittivity is from r²SCAN in VASP.", "check_against_measurements": {"summary": "This method failed its check, against 20 barriers for holes by photoemission on MoS₂ and WS₂ of one or more layers. A change of insulator was 1.31 eV off (root mean square), where 0.5 was allowed and predicting no change gives 1.28. The values were 1.0 eV off, and the worst, one each of TiO₂ and ZnO, 2.5 eV. Three changes of channel on silica were 0.95 eV off, against 0.57. Six conduction edges by internal photoemission were from 0.4 eV too low to 1.4 eV too high. These figures are from before hydrogen was tethered to the anions in the melt. The channel's gap, which the barrier for electrons subtracts, is unchecked, as are the density, the permittivity and the bonds.", "properties": {}}, "caveats": ["By our own rule, a cell is partly crystallised if its cations' strongest Bragg peak is over half a perfect crystal's. Glassy ones have 0.15 to 0.4 of it, and some lie between.", "The hybrid's gaps of these glasses can miss those of real films by about 2 eV either way. Silica's is 9.9 eV against a measured 8.9 (Afanas'ev and Stesmans, 2000)."], "quench_ps": 14.4, "partly_crystallised": false, "density_g_cm3": 2.527, "optical_permittivity_zz": 2.399, "gap_ev": {"r2scan": 4.365, "hse06": 5.464, "dielectric_dependent_pbe0": 7.909, "dielectric_dependent_pbe0_with_vibrations": 7.75}, "cations": {"Al": {"anions_around": 4.188, "median_bond_angstrom": 1.783}, "Si": {"anions_around": 4.0, "median_bond_angstrom": 1.623}}, "largest_force_left_ev_angstrom": 0.032, "structure_from_learned_potential": {"lattice_angstrom": [[11.749, 0.0, 0.0], [0.0, 11.749, 0.0], [0.0, 0.0, 11.749]], "sites_fractional": [["O", 0.372, 0.16, 0.7972], ["O", 0.7953, 0.6269, 0.1147], ["O", 0.8898, 0.4975, 0.9234], ["O", 0.1335, 0.3732, 0.1108], ["Al", 0.7303, 0.7137, 0.8425], ["O", 0.0348, 0.6075, 0.0797], ["O", 0.8433, 0.1268, 0.8614], ["Al", 0.1329, 0.6262, 0.3949], ["Al", 0.6511, 0.9425, 0.2311], ["Si", 0.3549, 0.0811, 0.4528], ["O", 0.8422, 0.1672, 0.4497], ["O", 0.0152, 0.0695, 0.6595], ["O", 0.1624, 0.5379, 0.2726], ["Al", 0.9528, 0.122, 0.9588], ["O", 0.4263, 0.5822, 0.9021], ["Al", 0.141, 0.411, 0.3567], ["O", 0.9209, 0.0013, 0.0417], ["Si", 0.5222, 0.8776, 0.4657], ["O", 0.4346, 0.9798, 0.4895], ["Al", 0.5509, 0.2495, 0.5149], ["O", 0.5352, 0.3804, 0.4169], ["O", 0.6184, 0.8891, 0.5649], ["O", 0.4553, 0.761, 0.4875], ["Al", 0.9839, 0.4828, 0.5762], ["O", 0.3984, 0.5499, 0.5022], ["O", 0.2723, 0.0946, 0.5757], ["Al", 0.7988, 0.7763, 0.1843], ["O", 0.1265, 0.3783, 0.8618], ["O", 0.4263, 0.4401, 0.214], ["O", 0.0762, 0.1208, 0.428], ["Al", 0.9181, 0.0031, 0.1947], ["Al", 0.5172, 0.491, 0.5595], ["O", 0.9993, 0.2408, 0.0307], ["O", 0.6019, 0.0613, 0.1629], ["Al", 0.7736, 0.5568, 0.2461], ["Al", 0.3401, 0.0353, 0.7213], ["O", 0.8116, 0.1937, 0.6709], ["O", 0.2061, 0.5896, 0.8592], ["Al", 0.1425, 0.5221, 0.1247], ["O", 0.5723, 0.4436, 0.0272], ["Si", 0.4864, 0.1999, 0.8576], ["O", 0.4912, 0.6593, 0.1085], ["O", 0.9308, 0.343, 0.5458], ["O", 0.8936, 0.6032, 0.5274], ["Si", 0.42, 0.3988, 0.7248], ["O", 0.2889, 0.4283, 0.7241], ["Si", 0.5553, 0.4164, 0.1573], ["O", 0.6558, 0.541, 0.5203], ["Al", 0.5461, 0.4964, 0.8877], ["O", 0.9631, 0.9326, 0.8184], ["Al", 0.9587, 0.2053, 0.3742], ["Al", 0.9454, 0.8639, 0.9673], ["O", 0.9455, 0.146, 0.2343], ["O", 0.4655, 0.3379, 0.6094], ["O", 0.3882, 0.1405, 0.1688], ["O", 0.0334, 0.3188, 0.3094], ["Al", 0.0537, 0.7979, 0.2165], ["Al", 0.8932, 0.7188, 0.4276], ["O", 0.7448, 0.7205, 0.6902], ["O", 0.1077, 0.8787, 0.9478], ["O", 0.8655, 0.7388, 0.9196], ["O", 0.2783, 0.5731, 0.0732], ["O", 0.8167, 0.457, 0.3453], ["O", 0.5109, 0.5061, 0.7165], ["Al", 0.5782, 0.749, 0.0426], ["Si", 0.2227, 0.8559, 0.0318], ["O", 0.6639, 0.8244, 0.1349], ["O", 0.7006, 0.321, 0.5167], ["O", 0.5966, 0.1257, 0.5691], ["Si", 0.3636, 0.6686, 0.4426], ["O", 0.62, 0.7782, 0.9088], ["O", 0.5634, 0.2792, 0.1871], ["Al", 0.4061, 0.3406, 0.3428], ["Al", 0.0488, 0.2543, 0.1726], ["Al", 0.3883, 0.5901, 0.1834], ["O", 0.4682, 0.9695, 0.7196], ["O", 0.5098, 0.1777, 0.9904], ["O", 0.9365, 0.8058, 0.1195], ["O", 0.8013, 0.93, 0.2473], ["O", 0.025, 0.7206, 0.3449], ["O", 0.0745, 0.5089, 0.6903], ["O", 0.6378, 0.4874, 0.2444], ["Al", 0.7561, 0.8518, 0.6084], ["Al", 0.9062, 0.6149, 0.0112], ["O", 0.3685, 0.659, 0.307], ["Al", 0.1365, 0.2947, 0.9761], ["Si", 0.5192, 0.161, 0.1263], ["O", 0.2652, 0.3406, 0.3682], ["O", 0.7552, 0.9724, 0.6998], ["O", 0.6873, 0.5637, 0.859], ["Si", 0.8214, 0.2582, 0.5492], ["O", 0.4755, 0.3439, 0.8429], ["O", 0.3047, 0.7688, 0.9628], ["O", 0.2717, 0.0325, 0.3579], ["O", 0.2104, 0.9657, 0.7584], ["O", 0.8267, 0.4906, 0.7022], ["O", 0.2551, 0.2093, 0.9994], ["O", 0.1622, 0.1395, 0.1843], ["O", 0.0447, 0.9443, 0.2607], ["Al", 0.6839, 0.4317, 0.4067], ["Al", 0.7384, 0.2143, 0.8006], ["Al", 0.5978, 0.0177, 0.6671], ["Si", 0.3077, 0.6292, 0.9439], ["O", 0.7298, 0.3497, 0.8502], ["O", 0.1823, 0.7976, 0.1473], ["O", 0.7966, 0.6941, 0.3136], ["O", 0.0855, 0.5002, 0.4639], ["O", 0.6028, 0.1532, 0.7955], ["O", 0.8584, 0.8336, 0.5085], ["O", 0.2325, 0.7003, 0.4705], ["Al", 0.1207, 0.0921, 0.5667], ["Al", 0.8829, 0.0498, 0.7295], ["O", 0.2732, 0.9835, 0.0542], ["O", 0.4289, 0.1963, 0.42], ["Al", 0.768, 0.5918, 0.61], ["Si", 0.2725, 0.1174, 0.0961], ["Al", 0.1383, 0.0514, 0.3064], ["Si", 0.7927, 0.4692, 0.8346], ["Si", 0.1695, 0.4784, 0.7809], ["Si", 0.0985, 0.9769, 0.8342], ["O", 0.5758, 0.8917, 0.343], ["O", 0.0831, 0.1005, 0.8893]]}, "structure_after_r2scan": {"lattice_angstrom": [[11.639, -0.208, -0.056], [-0.208, 11.725, 0.128], [-0.056, 0.128, 11.912]], "sites_fractional": [["O", 0.3725, 0.1558, 0.797], ["O", 0.7906, 0.6283, 0.1169], ["O", 0.8898, 0.5016, 0.9309], ["O", 0.1321, 0.3761, 0.1127], ["Al", 0.7292, 0.713, 0.8407], ["O", 0.0311, 0.6133, 0.0894], ["O", 0.847, 0.1264, 0.8582], ["Al", 0.1318, 0.6264, 0.3903], ["Al", 0.6522, 0.9431, 0.2246], ["Si", 0.3551, 0.0774, 0.4535], ["O", 0.8427, 0.1726, 0.4533], ["O", 0.0128, 0.0732, 0.6548], ["O", 0.1585, 0.5367, 0.273], ["Al", 0.9578, 0.1212, 0.9544], ["O", 0.4273, 0.5868, 0.9028], ["Al", 0.1361, 0.4097, 0.3599], ["O", 0.9218, 0.9997, 0.0368], ["Si", 0.5243, 0.8794, 0.4601], ["O", 0.4344, 0.9756, 0.4871], ["Al", 0.548, 0.2524, 0.5203], ["O", 0.5324, 0.3859, 0.4227], ["O", 0.6195, 0.8919, 0.5605], ["O", 0.463, 0.7568, 0.4788], ["Al", 0.9881, 0.4889, 0.5772], ["O", 0.3948, 0.5482, 0.5042], ["O", 0.2729, 0.0879, 0.5731], ["Al", 0.7944, 0.777, 0.1838], ["O", 0.1225, 0.382, 0.865], ["O", 0.4244, 0.4318, 0.2145], ["O", 0.0741, 0.1088, 0.4246], ["Al", 0.9223, 0.9951, 0.1865], ["Al", 0.5161, 0.4938, 0.5611], ["O", 0.0036, 0.2363, 0.0311], ["O", 0.6065, 0.0621, 0.1551], ["Al", 0.7718, 0.5583, 0.2484], ["Al", 0.3413, 0.0317, 0.7214], ["O", 0.8098, 0.1939, 0.6709], ["O", 0.2077, 0.5928, 0.8596], ["Al", 0.139, 0.5249, 0.1271], ["O", 0.5668, 0.4441, 0.0291], ["Si", 0.4876, 0.2002, 0.858], ["O", 0.491, 0.6577, 0.1066], ["O", 0.9291, 0.3517, 0.5566], ["O", 0.8973, 0.6071, 0.5307], ["Si", 0.4191, 0.3995, 0.7256], ["O", 0.2873, 0.4276, 0.7285], ["Si", 0.5547, 0.4134, 0.1579], ["O", 0.6585, 0.5429, 0.5243], ["Al", 0.5423, 0.4973, 0.8913], ["O", 0.9613, 0.9337, 0.8183], ["Al", 0.9566, 0.1907, 0.3689], ["Al", 0.9432, 0.8646, 0.9654], ["O", 0.9452, 0.1372, 0.2312], ["O", 0.4634, 0.3386, 0.6133], ["O", 0.3913, 0.1381, 0.1688], ["O", 0.031, 0.3117, 0.3092], ["Al", 0.0534, 0.7912, 0.2105], ["Al", 0.8922, 0.7198, 0.4262], ["O", 0.7453, 0.7222, 0.6907], ["O", 0.1068, 0.8767, 0.9479], ["O", 0.8633, 0.7384, 0.9207], ["O", 0.2769, 0.5734, 0.073], ["O", 0.8164, 0.4626, 0.3499], ["O", 0.5092, 0.5103, 0.7155], ["Al", 0.5775, 0.7487, 0.0374], ["Si", 0.2239, 0.857, 0.0309], ["O", 0.6605, 0.8255, 0.1312], ["O", 0.7001, 0.3211, 0.5179], ["O", 0.5898, 0.1277, 0.5746], ["Si", 0.3664, 0.6648, 0.4375], ["O", 0.6212, 0.7772, 0.9056], ["O", 0.5712, 0.2775, 0.184], ["Al", 0.4019, 0.3434, 0.3501], ["Al", 0.0493, 0.2511, 0.1729], ["Al", 0.3898, 0.5835, 0.1821], ["O", 0.4672, 0.964, 0.7199], ["O", 0.5076, 0.179, 0.99], ["O", 0.933, 0.8075, 0.1178], ["O", 0.8021, 0.9272, 0.2439], ["O", 0.0232, 0.7189, 0.3422], ["O", 0.0793, 0.5151, 0.6898], ["O", 0.6356, 0.4867, 0.2445], ["Al", 0.7568, 0.8532, 0.606], ["Al", 0.9024, 0.6181, 0.0167], ["O", 0.3743, 0.6473, 0.3052], ["Al", 0.1394, 0.3009, 0.9807], ["Si", 0.5225, 0.1612, 0.1238], ["O", 0.2605, 0.3417, 0.3766], ["O", 0.7547, 0.9711, 0.6977], ["O", 0.6862, 0.5619, 0.8622], ["Si", 0.8225, 0.2617, 0.551], ["O", 0.4759, 0.3452, 0.843], ["O", 0.3067, 0.7727, 0.964], ["O", 0.2724, 0.0295, 0.3576], ["O", 0.2076, 0.9635, 0.7572], ["O", 0.8268, 0.4975, 0.7107], ["O", 0.2581, 0.2173, 0.0029], ["O", 0.1645, 0.139, 0.1843], ["O", 0.0479, 0.9383, 0.2536], ["Al", 0.6842, 0.4355, 0.4133], ["Al", 0.7417, 0.2148, 0.8008], ["Al", 0.5966, 0.0125, 0.6635], ["Si", 0.3095, 0.6326, 0.9455], ["O", 0.7354, 0.3468, 0.8554], ["O", 0.1849, 0.7963, 0.1459], ["O", 0.7936, 0.6956, 0.3131], ["O", 0.086, 0.5006, 0.4634], ["O", 0.6029, 0.1559, 0.7991], ["O", 0.8555, 0.8323, 0.5052], ["O", 0.2366, 0.7029, 0.4593], ["Al", 0.1199, 0.0862, 0.5633], ["Al", 0.8827, 0.0535, 0.7284], ["O", 0.273, 0.9876, 0.0504], ["O", 0.4274, 0.1977, 0.4225], ["Al", 0.7719, 0.5949, 0.6145], ["Si", 0.2738, 0.1201, 0.0956], ["Al", 0.1395, 0.0468, 0.3045], ["Si", 0.7934, 0.471, 0.8404], ["Si", 0.1705, 0.4814, 0.7829], ["Si", 0.0991, 0.9762, 0.8352], ["O", 0.5771, 0.9, 0.3395], ["O", 0.0883, 0.0996, 0.8875]]}, "run_times": ["r²SCAN and HSE06 on the channel in our DFT code, 2 runs (3 to 12 atoms): 22 to 28 s each on 16 vCPUs (AMD EPYC, Intel Xeon).", "melt and quench of the film with PET-MAD, 16 runs (147 atoms): 2,359 to 2,968 s each on 4 vCPUs (AMD EPYC).", "relaxation of the sheet on the film with PET-MAD and D3, 16 runs (183 atoms): 228 to 1,044 s each on 4 vCPUs (AMD EPYC, Intel Xeon).", "r²SCAN+rVV10 relaxation of the stack in our DFT code, 16 runs (183 atoms): 60 to 140 s each on 16 vCPUs (AMD EPYC, Intel Xeon).", "melt, quench and vibrations of the glass with PET-MAD, on its energy's gradient, 6 runs (122 atoms): 3,114 to 6,176 s each on 4 vCPUs (AMD EPYC, Intel Xeon).", "r²SCAN relaxation of the glass in our DFT code, 6 runs (122 atoms): 150 to 490 s each on 16 vCPUs (AMD EPYC, Intel Xeon).", "levels of the glass in our DFT code, once with HSE06 and twice with dielectric-dependent PBE0, 6 runs (122 atoms): 171 to 415 s each on 16 vCPUs (AMD EPYC, Intel Xeon)."]}